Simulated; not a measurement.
{"formula": "RbPtIrO6", "space_group": "P312", "property": "Mössbauer parameters", "of": {"nucleus": "193Ir"}, "method": {"name": "r²SCAN", "program": "dft", "known_error": "These runs use's own PAW data, which differ from the ground state's."}, "notes": ["Spin–orbit coupling is left out, which can move the gradients at and beside Pt and Ir. In our tests it moved some heavy elements' by next to nothing, and Bi's in Bi₂Se₃ by over half.", "The remaining notes are on the crystal's structure and ground state.", "With spin–orbit coupling a gap in r²SCAN is usually too narrow, so it needn't be nearer the real one than the gap without."], "caution": "The crystal's structure or ground state is in some doubt; see the notes after the results.", "structure": {"cell": {"a": 5.273, "c": 6.154}, "sites": [["Rb", "1a", 0, 0, 0], ["Pt", "1d", "1/3", "2/3", 0.5], ["Ir", "1f", "2/3", "1/3", 0.5], ["O", "6l", 0.3994, 0.0073, 0.6748]], "relaxed_in": "r²SCAN", "starting_structure": "a calculated one from the Alexandria database"}, "values": {"sites": {"Ir": {"isomer_shift_mm_per_s": 0.93, "quadrupole_splitting_mm_per_s": -6.69, "Vzz_1e21_V_per_m2": -43.4, "asymmetry": 0, "Vzz_axis": "along c"}}}, "ground_state": {"method": "r²SCAN", "program": "dft", "energy_above_hull_meV_per_atom": 43, "magnetic_order": "none"}, "notes_on_the_results": {"notes": ["The parameters are for atoms at rest. Velocities are for the γ ray of 73 keV. The splitting has the sign of eQVzz, for the ground level's tabulated quadrupole moment Q of +751 mb (Stone, IAEA, INDC(NDS)-0833, 2021).", "By Löwdin's projections in the DFT code, Ir's d orbitals hold 6.63 electrons, and dxy + dx²−y² − (dxz + dyz)/2 − dz² is −0.45, with z along the axis of Vzz. These counts move charge from anions to cations, so they compare only between sites with like neighbours, and to about 0.03 electron. A positive imbalance makes Vzz more positive, but uneven p orbitals, which aren't counted, often outweigh it.", "The isomer shift is against Ir metal, from the density at the nucleus by a straight line that is fitted to the measured shifts of 7 sites. So few sites make the known error itself unsure, and five of them are complex ions, which we calculated in salts of our own choice.", "The remaining notes are on the crystal's structure and ground state.", "In r²SCAN, a gap as narrow as this crystal's is often half the real one, or less.", "Spin–orbit coupling takes the ground state's density of states at the Fermi level from 0.00 to 0.07 per eV per atom."]}, "run_times": {"this_property": ["r²SCAN single point with electric field gradients (9 atoms, 294 k-points): 25 s on 4 vCPUs (Intel Xeon).", "r²SCAN single point (9 atoms, 294 k-points): 22 s on 4 vCPUs (Intel Xeon).", "Together these used 3.1 vCPU-minutes."]}}